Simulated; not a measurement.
{"formula": "CdIn2O4", "space_group": "Fd-3m", "property": "the band gap in LAK, TASK, mTASK or HLE17, semilocal stand-ins for a hybrid", "method": {"name": "a meta-GGA made for gaps, starting from the crystal as relaxed in r²SCAN", "program": "VASP 6.6.1", "settings": {"functional": "TASK"}, "run_in": "TASK", "in_general": "Each meta-GGA is self-consistent on the ground state's structure and magnetic order, without spin–orbit coupling. Against measured gaps, our mean signed errors for s–p semiconductors and for insulators over 4.5 eV were: TASK +0.1 and −0.5 eV, mTASK +0.4 and +0.5, LAK −0.2 and −2.4, HLE17 −0.3 and −1.7, and r²SCAN −0.6 and −2.5. All were low for oxides with empty d shells, and TASK averaged −0.7 in oxides and fluorides. VASP gives the levels, and our own scripts find the band edges. Any check in GPAW calls Libxc through a wrapper of our own for LAK and HLE17, and makes some of its PAW files afresh.", "caveats": ["It is calculated as a normal spinel, with all the Cd on the tetrahedral sites. Real samples can be partly inverted."]}, "values": {"band_gap_in_TASK_in_eV": 2.62, "excess_of_the_least_direct_gap_over_the_band_gap_in_TASK_in_eV": 0.08}, "structure": {"origin_choice": 2, "cell": {"a": 9.201}, "sites": [["Cd", "8a", 0.125, 0.125, 0.125], ["In", "16d", 0.5, 0.5, 0.5], ["O", "32e", 0.2631, 0.2631, 0.2631]], "relaxed_in": "r²SCAN", "starting_structure": "a measured one from the Crystallography Open Database"}, "notes_on_the_results": {"notes": ["Band gap in TASK, by VASP, on the structure that r²SCAN gave: 2.62 eV, indirect, from L to Γ. The least direct gap is 2.70 eV, at Γ.", "Band gap in r²SCAN itself, by our DFT code in the ground state: 1.57 eV, indirect, from L to Γ."]}, "run_times": {"this_calculation": ["VASP, TASK ground state and band-edge search (14 atoms, 4×4×4 k-mesh): 5.3 min on 16 vCPUs (Intel Xeon)."]}}